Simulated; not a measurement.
{"material": "amorphous Ta₀.₇La₀.₃O₁.₆N₀.₄ on GaN", "family": "amorphous insulators on GaN and silicon carbide", "design": {"channel": "GaN", "host": "Ta", "guest": "La", "share": 0.3, "nitrogen": 0.2}, "what": "band alignment of amorphous Ta₀.₇La₀.₃O₁.₆N₀.₄ on GaN(0001)", "method": "The line-up is the mean of 10 stacks in r²SCAN, and the insulator's edges are the median of 6 vibrating cells in dielectric-dependent PBE0. All were quenched with the learned potential PET-MAD. The channel's edges are HSE06's, with spin–orbit coupling. The code is our DFT code, but for the channel's lattice and spin–orbit shift and the permittivity, which are VASP's. The interfaces are abrupt, with no interlayer. A stack has a gap if r²SCAN gives it over 0.3 eV at its one k-point. The others are averaged in, and the barriers are unsound if they are the majority. The optical permittivity is from r²SCAN in VASP.", "check_against_measurements": {"summary": "Barriers for holes were compared with 18 photoemission values from three groups, mostly of simple oxides on GaN. A change of insulator within one group's values was 0.63 eV off, against 1.03 eV for predicting no change, but among the metal oxides alone it was hardly better than predicting no change. Barriers for electrons failed the same check (1.6 eV off, no better than no change), and oxynitrides, the interface's own dipole and the other properties are unchecked.", "properties": {"barrier for holes": {"bar": "missed, with an error in a change of 0.63 eV, where 0.5 was allowed and predicting no change gives 1.03", "least_change_taken_as_resolved": "0.65 eV"}}, "failed": {"barrier for electrons": "an error in a change of 1.63 eV, against a bar of 0.50 and 1.60 for predicting no change"}}, "known_limit": "Against 12 measured cases on GaN and SiC, ten of this method's conduction edges were within about 0.8 eV, as often high as low. MgO's was about 3 eV too low, and that of an oxide of Al and Ti 1.5 eV too high. So a change in the barrier for electrons between insulators was no better than predicting none.", "caveats": ["By our own rule, a cell is partly crystallised if its cations' strongest Bragg peak is over half a perfect crystal's. Glassy ones have 0.15 to 0.4 of it, and some lie between.", "The hybrid's gaps of these glasses can miss those of real films by about 2 eV either way. Silica's is 9.9 eV against a measured 8.9 (Afanas'ev and Stesmans, 2000), and MgO's barriers on GaN are 2.3 eV for holes and 0.1 for electrons, against a measured 1.2 and 2.8 (Supardan and colleagues, 2019)."], "against_photoemission": "This very pair wasn't compared. In the check's Ta₂O₅ on GaN, the insulator's conduction edge over the channel's valence edge is 0.78 eV above one group's measured value, and the barrier for holes is 0.44 eV above one group's measured value. Nitrogen moves the valence edge, and this design may miss by another amount.", "percent_of_stacks_with_a_gap": 100.0, "channel_gap_ev": 3.154, "values": {"electron_barrier_ev": 0.973, "hole_barrier_ev": 0.12, "insulator_gap_ev": 4.247, "density_g_cm3": 7.345, "optical_permittivity": 4.604}, "standard_errors_of_sampling": {"electron_barrier_ev": 0.097, "hole_barrier_ev": 0.075, "insulator_gap_ev": 0.071, "density_g_cm3": 0.094, "optical_permittivity": 0.05}, "partly_crystallised_but_counted_with_the_rest": {"stacks": "0 of 10", "cells_of_the_glass": "0 of 6"}, "definitions": "The barrier for holes is the channel's valence edge less the insulator's, and that for electrons is the insulator's conduction edge less the channel's. By our own rule, the glass's valence edge passes over one filled level for every 20 anions, which in oxides usually puts it 0.2 to 0.7 eV under the highest, and with nitrogen can put it further. Its conduction edge passes over up to as many empty levels that are spread over fewer than ten atoms.", "run_times": ["r²SCAN and HSE06 on the channel's crystal in our DFT code (4 atoms): 11 s on 16 vCPUs (Intel Xeon).", "melt, quench and vibrations of the glass with PET-MAD, 6 runs (99 atoms): 1,516 to 1,708 s each on 4 vCPUs (AMD EPYC).", "r²SCAN relaxation of the glass in our DFT code, 6 runs (99 atoms): 224 to 492 s each on 16 vCPUs (AMD EPYC, Intel Xeon).", "levels of the glass in our DFT code, once with HSE06 and twice with dielectric-dependent PBE0, 6 runs (99 atoms): 242 to 679 s each on 16 vCPUs (AMD EPYC, Intel Xeon).", "melt and quench of the insulator on the channel with PET-MAD, 10 runs (275 atoms): 923 to 1,655 s each on 16 vCPUs (AMD EPYC, Intel Xeon).", "r²SCAN relaxation of the stack in our DFT code, 10 runs (365 atoms): 432 to 1,088 s each on 16 vCPUs (Intel Xeon)."]}